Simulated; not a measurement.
{"formula": "Ti8C3P2N3", "space_group": "P-3m1", "property": "plasma frequency and Fermi velocity", "method": {"name": "r²SCAN", "program": "The DFT code and BoltzTraP2 26.3.1", "known_error": "In our tests on 28 metals, its plasma frequencies missed the measured ones by 13% in the median and were mostly too high, most of all in the magnets Fe and FeSn, at 1.7 and 2.6 times the measured."}, "notes": ["BoltzTraP2 interpolated the bands from 348 irreducible k-points. The sums over the Fermi surface are at 300 K, without spin–orbit coupling. The plasma frequency is Drude's, unscreened. All electrons are taken to have one mean free path λ, which isn't calculated. Correlations that make electrons heavier are left out."], "values": {"plasma_frequency_eV": 2.56, "rms_fermi_velocity_1e5_m_per_s": 3.08, "resistivity_times_mean_free_path_1e-16_ohm_m2": 25.1, "lowest_plasma_frequency_eV": 2.08, "highest_plasma_frequency_eV": 2.77, "resistivity_times_mean_free_path_along_best_axis_1e-16_ohm_m2": 21.3, "resistivity_times_mean_free_path_along_worst_axis_1e-16_ohm_m2": 38.6}, "structure": {"cell": {"a": 3.094, "c": 21.282}, "sites": [["Ti", "2c", 0, 0, 0.1704], ["Ti", "2c", 0, 0, 0.3341], ["Ti", "2d", "1/3", "2/3", 0.0568], ["Ti", "2d", "1/3", "2/3", 0.4423], ["C", "1a", 0, 0, 0], ["C", "2d", "1/3", "2/3", 0.8818], ["P", "2d", "1/3", "2/3", 0.2531], ["N", "1b", 0, 0, 0.5], ["N", "2d", "1/3", "2/3", 0.6124]], "relaxed_in": "r²SCAN", "starting_structure": "a calculated one from the Open Quantum Materials Database"}, "ground_state": {"method": "r²SCAN", "program": "dft", "energy_above_hull_meV_per_atom": 65, "magnetic_order": "none"}, "notes_on_the_results": {"notes": ["The plasma frequency is 2.77 eV in the ab plane and 2.08 along c, with a root mean square of 2.56. On their own k-mesh, these sums have 0.29 states per eV and atom at the Fermi level.", "The resistivity times λ is 21.3 × 10⁻¹⁶ Ω m² in the ab plane and 38.6 along c, with a harmonic mean of 25.1."]}, "run_times": {"this_property": ["r²SCAN single point with band energies, 5 runs (16 atoms, 338 k-points): from 8 s (bands at 54 k-points) to 19 s (bands at 320 k-points) on 16 vCPUs (AMD EPYC), summing to 73 s.", "BoltzTraP2, band interpolation and Boltzmann transport, 3 runs (16 atoms, 9 bands): from 3 s (54 irreducible k-points) to 4 s (348 irreducible k-points) on 4 vCPUs (AMD EPYC), summing to 11 s.", "Together these used 20 vCPU-minutes."]}}